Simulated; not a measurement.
{"formula": "WMn8Ru3", "space_group": "P3m1", "property": "relaxed structure and formation energy", "method": {"name": "r²SCAN", "program": "dft", "known_error": "On magnetic metals in our tests, it missed measured formation enthalpies by 0.08 eV per atom and volumes by 2% on average. Its competing phases and elements may have used any of our builds. Put on one zero, their energies agreed within 0.13 meV per atom in nine of ten, but about one magnetic run in fifty ended in another state."}, "notes": ["A learned potential took the relaxation's first steps, and DFT finished it. No distortion of lower symmetry was looked for, except any that an order of spins or orbitals brings, so the crystal may be unstable against one.", "The values with spin–orbit coupling rest on a further run, with no atom moved and the spins started along c. All the others leave it out.", "The hull is built from a list of measured and predicted phases of these elements, in the same method. Most of those were relaxed by a learned potential and then loosely by DFT, which in a few left the potential's cell as it was.", "In our tests the cohesive energies of 22 transition metals missed by 0.4 eV per atom on average, and a compound carries its elements' errors in proportion.", "The states at the Fermi level are averaged over about 0.1 eV.", "A label such as Mn1 counts that element's sites, in the structure's order.", "The formation energy is relative to bcc W, antiferromagnetic δ-Mn (lower in r²SCAN than its usual form) and hcp Ru.", "Our list of phases has no other structure of this formula, so none was compared.", "A non-collinear magnetic order, of which none was calculated, may be lower.", "r²SCAN can give a metal moments that are too large, or that the real one lacks, and can choose the wrong order."], "caution": "Some of these results are doubtful; see the notes after them.", "structure": {"cell": {"a": 4.783, "c": 7.766}, "sites": [["W", "1a", 0, 0, 0], ["Mn", "1b", "1/3", "2/3", 0.0696], ["Mn", "1b", "1/3", "2/3", 0.5704], ["Mn", "3d", 0.1598, 0.8402, 0.321], ["Mn", "3d", 0.5075, 0.4925, 0.8174], ["Ru", "1a", 0, 0, 0.6454], ["Ru", "1c", "2/3", "1/3", 0.1357], ["Ru", "1c", "2/3", "1/3", 0.4989]], "relaxed_in": "r²SCAN", "before_relaxation": {"source": "a calculated one from the Alexandria database", "space_group": "P3m1", "cell": {"a": 4.673, "c": 7.623}, "sites": [["W", "1a", 0, 0, 0], ["Mn", "1b", "1/3", "2/3", 0.0638], ["Mn", "1b", "1/3", "2/3", 0.5645], ["Mn", "3d", 0.159, 0.841, 0.3142], ["Mn", "3d", 0.508, 0.492, 0.8104], ["Ru", "1a", 0, 0, 0.6341], ["Ru", "1c", "2/3", "1/3", 0.1351], ["Ru", "1c", "2/3", "1/3", 0.4949]]}}, "values": {"formation_energy_eV_per_atom": 0.087, "energy_above_hull_meV_per_atom": 227, "cohesive_energy_eV_per_atom": 4.3, "band_gap_eV": 0.0, "states_at_fermi_level_per_eV_per_atom": 0.79, "unenhanced_sommerfeld_coefficient_mJ_per_K2_per_mol_of_atoms": 1.85, "density_g_per_cm3": 10.0, "volume_Å3_per_atom": 12.82, "magnetic_order": "antiferromagnetic", "kind_of_order_is_decided_in_this_method": true, "net_moment_μB_per_formula_unit": 0.0, "formation_energy_with_spin_orbit_eV_per_atom": 0.089, "band_gap_with_spin_orbit_eV": 0.0, "states_at_fermi_level_with_spin_orbit_per_eV_per_atom": 0.79, "dimensions_of_bonding": 3, "is_polar": true, "nearest_neighbours_Å": {"Mn–Mn": 2.28, "Mn–Ru": 2.74, "W–Ru": 2.75}, "neighbours": {"W": "4 Ru (1 at 2.75 and 3 at 2.96 Å) and 12 Mn (6 at 2.78, 3 at 2.81 and 3 at 2.82 Å)", "Mn1": "6 Mn (3 at 2.42 and 3 at 2.43 Å), 3 Ru at 2.81 Å and 3 W at 2.81 Å [icosahedron]", "Mn2": "6 Mn (3 at 2.40 and 3 at 2.41 Å) and 6 Ru at 2.82 Å [icosahedron]", "Mn3": "6 Mn at 2.29 to 2.49 Å, 5 Ru (2 at 2.76, 2 at 2.79 and 1 at 2.85 Å) and 1 W at 2.82 Å [icosahedron]", "Mn4": "6 Mn at 2.28 to 2.50 Å, 4 Ru (2 at 2.74 and 2 at 2.80 Å) and 2 W at 2.78 Å [icosahedron]", "Ru1": "12 Mn (6 at 2.74, 3 at 2.82 and 3 at 2.85 Å), 1 W at 2.75 Å and 3 Ru at 2.99 Å", "Ru2": "12 Mn (6 at 2.79, 3 at 2.80 and 3 at 2.81 Å), 1 Ru at 2.82 Å and 3 W at 2.96 Å", "Ru3": "12 Mn (6 at 2.76, 3 at 2.80 and 3 at 2.82 Å) and 4 Ru (1 at 2.82 and 3 at 2.99 Å)"}, "lowest_mixture_of_other_formulas": [{"formula": "Mn3Ru", "space_group": "P4/mmm", "share_of_atoms": 0.867, "formation_energy_eV_per_atom": -0.151, "structure_is_from": "our own calculations"}, {"formula": "WMnRu2", "space_group": "Fm-3m", "share_of_atoms": 0.067, "formation_energy_eV_per_atom": -0.133, "structure_is_from": "our own calculations"}, {"formula": "W", "share_of_atoms": 0.067}], "energy_above_that_mixture_meV_per_atom": 227}, "notes_on_the_results": {"notes": ["In its magnetic order, a distortion strains the crystal by up to 0.8% and shifts atoms by up to 0.08 Å, which is averaged out in the structure that is given."]}, "run_times": {"relaxation_and_ground_state": ["The learned potential PET-OMat, first guess at the structure, which DFT may not use (12 atoms): 14 s on 4 vCPUs (AMD EPYC).", "r²SCAN single point, 3 runs (12 atoms, spin-polarised): from 99 s (320 k-points, light settings) to 3.9 min (75 k-points) on 4 vCPUs (AMD EPYC), summing to 7.8 min.", "r²SCAN single point, 3 runs (12 atoms, spin-polarised, light settings): from 70 s (8×8×8 k-mesh) to 11 min (375 k-points) on 16 vCPUs (AMD EPYC), summing to 16 min.", "r²SCAN relaxation, 6 runs (spin-polarised): from 33 s (12 atoms, 320 k-points, 8 steps) to 2.0 min (24 atoms, 128 k-points, 7 steps) on 16 vCPUs (AMD EPYC), summing to 9.6 min.", "r²SCAN single point, 20 runs (12 atoms, light settings): from 21 s (375 k-points) to 68 s (375 k-points, spin-polarised) on 4 vCPUs (AMD EPYC), summing to 14 min.", "r²SCAN single point, 54 runs (spin-polarised): from 13 s (12 atoms, 450 k-points, light settings) to 3.5 min (12 atoms, 375 k-points, light settings) on 16 vCPUs, summing to 54 min.", "r²SCAN single point with band energies (24 atoms, 288 k-points, bands at 224 k-points, spin-polarised): 4.2 min on 16 vCPUs (AMD EPYC).", "r²SCAN single point with density of states (24 atoms, 72 k-points, 576-point k-mesh for the density of states, spin-polarised): 80 s on 16 vCPUs (AMD EPYC).", "r²SCAN+SOC single point with density of states (24 atoms, 72 k-points, 576-point k-mesh for the density of states): 6.6 min on 16 vCPUs (AMD EPYC).", "Together these used 26 vCPU-hours."]}}